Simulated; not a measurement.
{"property": "formation energy and charge levels of a defect in a 2D semiconductor or insulator", "host": "monolayer GaS (GaSe type)", "formula": "GaS", "defect": "an adatom of In", "symbol": "In_ad", "series": ["Adatoms on monolayer GaS, with what is put in changing", "Monolayers with In as an adatom, with the host changing"], "method": "Plane-wave PAW DFT in our DFT code, on a free-standing monolayer that repeats only in its plane, with no symmetry and no vibrations. r²SCAN+rVV10 made 83 rough relaxations in a cell of 48 sites at one k-point, from different sites, remade bonds, random moves and net spins, and from the lowest neutral shapes among 120 relaxations in the learned potential PET-MAD and in another. r²SCAN+rVV10 relaxed the lowest few at each charge in the main cell of 144 sites at Γ, and HSE06, which has no dispersion here, relaxed the lowest few of those, and each charge's shape at the next. r²SCAN+rVV10 also tried HSE06's lowest. rev-vdW-DF2 relaxed only r²SCAN+rVV10's lowest, or failing that HSE06's. Each of these three functionals has its own lattice, which is held. Forces were brought under 0.025 eV/Å. The charges from −2 to +2 were tried. The screened hybrid is a single point on HSE06's structure. It is r²SCAN with a share of exact exchange that follows the sheet's calculated screening, from 15% at short range to 100% at long range. Spin–orbit coupling is only in the values that name it, which are single points with any moment along the normal. Each listed charge's lowest state in the main cell was tested by our DFT code's search for lower electronic states. A charged cell is corrected to a lone defect by our own form of the dielectric-slab correction (after Komsa and others, Phys. Rev. X 4, 031044), with r²SCAN+rVV10's static polarisabilities and the far atoms' potentials.", "lab_check_and_known_error": "This kind missed its lab check for levels, sites and ionisation energies, and passed it for the type of doping. The levels were measured by tunnelling in Mo and W dichalcogenides on substrates, while these sheets are free, and are themselves uncertain by 0.1 to 0.35 eV. With spin–orbit shifts added, HSE06's one-electron levels missed 21 measured depths by 0.30 eV on average (14% of the gap, against a mark of 10%), mostly by being shallower, and ordered 87% of clearly different pairs rightly. Its charge transition levels missed 12 by 0.29 eV (15%), the screened hybrid's by 0.27 (14%), and both ordered only 55% rightly. HSE06 had the measured type of doping in 24 of 26 cases, and the site, shape or spin in 10 of 14, some of them measured on thicker crystals, and two hosts' ionisation energies missed by 3% on average. Before doubtful measurements were set aside those were 25 of 29, 10 of 15 and, for three hosts, 6%. No formation energy was checked against a measurement. In r²SCAN+rVV10, and mostly in Mo and W dichalcogenides, a cell about twice as large moved formation energies and levels by 0.02 eV on average (under 1% of the mean energy or gap), though a shallow carrier's can move by 0.2. In that functional VASP repeated 49 formation energies to 0.02 eV on average (0.7% of their mean size), and 99 levels to under 0.01 eV (0.3% of the gap). In 59 cases from across this kind, a search with three times the starts found an HSE06 state that was over 0.1 eV lower (4% of a typical gap) at 10 of 195 charges, by up to 0.85 eV, though at none in a Mo or W dichalcogenide.", "definitions": "A defect counts as named while its guests stay near their sites and no other atom leaves its own by most of a bond. Other defects of the same atoms, such as swaps, weren't searched in full. Charge transition levels are thermodynamic, between the lowest shapes and spins found at each charge, and include the weakly screened energy of charging a sheet in vacuum. Of the band gaps, only the screened hybrid's and G₀W₀'s have that energy too, so a level just beyond another method's edge (a negative depth) can be inside a free sheet's gap. The screened hybrid's depths can be a few tenths of an eV too large, as its gap is mostly wider than G₀W₀'s and lacks spin–orbit coupling. A substrate or a dielectric would narrow the gap, and make donors and acceptors shallower. A carrier spreads over the cell if its mean weight on the outer half of the atoms is over 60% of that on all. A charge that is only such a carrier isn't counted, and a method that doesn't hold a charge has no value for its levels. A defect that is positive at mid-gap acts as a donor, and one that is negative as an acceptor, while a neutral one may still be a deep trap. There two charges are given where a level lies within 0.1 eV, and a neutral defect's spread carrier counts as given up. The screening length is 2π times the in-plane polarisability. One-electron levels are Kohn–Sham eigenvalues above that method's valence band, aligned by the far atoms with no charge correction. They're among the ten bands on either side of the last filled one, less those that spread over the cell. Without spin or spin–orbit coupling each holds two electrons. HSE06's solid reservoirs have r²SCAN+rVV10's cells, which are scaled to its own minimum unless they hold layers, chains or molecules. In a limit that is rich in one of the host's elements, the monolayer sets the other's, and no further compound is considered. A method in which the monolayer is unstable against its elements has no such limits. Heights count from the bent sheet, and nearest atoms are in Å from the defect's middle, with z along the normal. Moments are Hirshfeld's. A small v is a vacancy.", "notes": ["At the charge +2, r²SCAN+rVV10 didn't hold a further hole at the defect.", "In r²SCAN+rVV10 the level to the charge -2 lies well inside the conduction band, and isn't listed."], "host_values": {"lattice_constants_Å": {"HSE06": [3.598], "r²SCAN+rVV10": [3.577], "rev-vdW-DF2": [3.61]}, "bonds_in_HSE06_Å": {"Ga–S": [2.33], "Ga–Ga": [2.46]}, "band_gap_eV": {"HSE06": 3.24, "screened hybrid": 4.29, "r²SCAN+rVV10": 2.81, "rev-vdW-DF2": 2.43, "r²SCAN+rVV10 with spin–orbit coupling": 2.8, "G₀W₀ from r²SCAN, on HSE06's structure": 4.25}, "valence_band_from_the_vacuum_eV": {"HSE06": -6.78, "screened hybrid": -7.34, "r²SCAN+rVV10": -6.49, "rev-vdW-DF2": -6.45, "r²SCAN+rVV10 with spin–orbit coupling": -6.49}, "static_screening_length_in_r²SCAN+rVV10_Å": 32.8, "carriers_trapped_by_the_perfect_sheet": {"about": "In the same cells and methods, the sheet with no defect was searched for a pair of holes or of electrons that traps itself, from joined atoms and broken bonds, and in HSE06 for a single carrier, from a few distortions. A positive depth means that they are lower trapped than in the band, and a negative one that the state is metastable. No barrier to trapping was calculated, and none of this was checked against a measurement.", "states": [{"carriers": "two electrons", "structure_in_HSE06": "Of the host's atoms, these have drawn together: Ga–Ga from 4.36 to 2.71 Å. Of the host's atoms, these have drawn apart: Ga–S from 2.33 to 3.26 Å and Ga–S from 2.33 to 3.27 Å.", "transition": "(0/-2)", "below_the_conduction_band_eV": {"HSE06": -0.64, "screened hybrid": -0.13, "r²SCAN+rVV10": -0.77}}, {"carriers": "a hole", "structure_in_HSE06": "No bond is made or broken. The largest moment is 0.12 μB, on Ga.", "transition": "(+1/0)", "above_the_valence_band_eV": {"HSE06": -0.27, "screened hybrid": 0.25}}, {"carriers": "two holes", "structure_in_HSE06": "Of the host's atoms, these have drawn apart: Ga–Ga from 2.46 to 4.32 Å.", "transition": "(+2/0)", "above_the_valence_band_eV": {"HSE06": -0.43, "screened hybrid": 0.01, "r²SCAN+rVV10": -0.83}}]}, "formation_energy_eV_per_formula_unit": {"HSE06": -1.55, "r²SCAN+rVV10": -1.46, "rev-vdW-DF2": -1.28}}, "formation_energy_when_neutral_eV": {"from solid In (I4/mmm)": {"HSE06": 1.79, "r²SCAN+rVV10": 1.83, "rev-vdW-DF2": 1.45}}, "energy_released_as_the_free_neutral_atom_joins_the_sheet_eV": {"HSE06": 0.52, "r²SCAN+rVV10": 0.82, "rev-vdW-DF2": 0.97}, "charge_with_the_Fermi_level_at_mid_gap": {"HSE06": "+1", "screened hybrid": "+1", "r²SCAN+rVV10": "+1", "rev-vdW-DF2": "+1"}, "charges_stable_within_the_gap": {"HSE06": [1, 0, -1], "screened hybrid": [1, 0, -1]}, "charge_transition_levels": [{"transition": "(+1/0)", "from_the_vacuum_eV": {"HSE06": -4.21, "screened hybrid": -4.23, "r²SCAN+rVV10": -4.29, "rev-vdW-DF2": -4.53, "r²SCAN+rVV10 with spin–orbit coupling": -4.3}, "above_the_valence_band_eV": {"HSE06": 2.56, "screened hybrid": 3.11, "r²SCAN+rVV10": 2.2, "rev-vdW-DF2": 1.92, "r²SCAN+rVV10 with spin–orbit coupling": 2.19}, "below_the_conduction_band_eV": {"HSE06": 0.68, "screened hybrid": 1.18, "r²SCAN+rVV10": 0.61, "rev-vdW-DF2": 0.51, "r²SCAN+rVV10 with spin–orbit coupling": 0.61}}, {"transition": "(0/-1)", "from_the_vacuum_eV": {"HSE06": -4.07, "screened hybrid": -4.14, "r²SCAN+rVV10": -4.05, "rev-vdW-DF2": -4.22, "r²SCAN+rVV10 with spin–orbit coupling": -4.05}, "above_the_valence_band_eV": {"HSE06": 2.71, "screened hybrid": 3.19, "r²SCAN+rVV10": 2.44, "rev-vdW-DF2": 2.22, "r²SCAN+rVV10 with spin–orbit coupling": 2.44}, "below_the_conduction_band_eV": {"HSE06": 0.53, "screened hybrid": 1.1, "r²SCAN+rVV10": 0.36, "rev-vdW-DF2": 0.2, "r²SCAN+rVV10 with spin–orbit coupling": 0.36}}], "agreement_of_the_methods": "HSE06, r²SCAN+rVV10 and rev-vdW-DF2 agree on the sign of the formation energy from the elements, and span 0.38 eV, or 21% of the largest. HSE06, screened hybrid, r²SCAN+rVV10 and rev-vdW-DF2 agree on its charge at mid-gap. From the vacuum, the 4 functionals' (+1/0) levels span 0.32 eV, or 10% of HSE06's gap. From the vacuum, the 4 functionals' (0/-1) levels span 0.17 eV, or 5% of HSE06's gap.", "states": [{"charge": 1, "method": "HSE06", "net_spin_μB": 0, "structure": "One In lies 2.34 Å beyond the sheet's outer plane of atoms, in line with a site of Ga along the normal, with 3 S at 3.12 Å and 1 Ga at 3.53 Å.", "Bader_charges_e": ["In +0.79"], "one_electron_levels_in_the_gap_eV": {"HSE06": ["3.10 (×3): empty, 54% on Ga, 35% on S, 11% on In"], "r²SCAN+rVV10 with spin–orbit coupling": ["2.62 (×2): empty", "2.68 (×4): empty"]}, "charge_correction_eV": 0.94, "nearest_atoms": ["In 0.00 0.00 4.58", "S 0.00 2.04 2.22", "S -1.76 -1.02 2.22", "S 1.77 -1.02 2.22", "Ga 0.00 0.00 1.05"], "next_states_found": [{"higher_by_eV": {"HSE06": 0.01}, "net_spin_μB": 0, "structure": "One In lies 2.31 Å beyond the sheet's outer plane of atoms, in a hollow, with 3 S at 3.11 Å."}]}, {"charge": 0, "method": "HSE06", "net_spin_μB": 1, "structure": "One In lies 2.29 Å beyond the sheet's outer plane of atoms, in a hollow, with 3 S at 3.00 and 3.06 (×2) Å.", "largest_moments_μB": ["Ga 0.19", "In 0.16", "Ga 0.10", "S 0.08"], "Bader_charges_e": ["In +0.65"], "one_electron_levels_in_the_gap_eV": {"HSE06": ["2.53: up, filled, 52% on Ga, 34% on S, 15% on In", "3.14: up, empty, 57% on Ga, 37% on S, 6% on In", "3.12: down, empty, 56% on Ga, 36% on S, 9% on In"], "r²SCAN+rVV10 with spin–orbit coupling": ["2.38: filled", "2.70 (×2): empty"]}, "nearest_atoms": ["In 0.00 0.00 4.60", "S -1.87 1.08 2.51", "S 1.62 1.14 2.27", "S -0.18 -1.97 2.27", "Ga 1.64 -0.95 1.19"], "next_states_found": [{"higher_by_eV": {"HSE06": 0.1}, "net_spin_μB": 1, "structure": "One In lies 2.32 Å beyond the sheet's outer plane of atoms, in line with a site of Ga along the normal, with 3 S at 2.99, 3.13 and 3.17 Å."}]}, {"charge": -1, "method": "HSE06", "net_spin_μB": 0, "structure": "One Ga lies 0.97 Å sideways from a site of Ga, with 2 S at 2.32 and 2.40 Å and 2 Ga at 2.48 and 2.52 Å. From it, that site's other neighbours are 1 S at 3.21 Å. One In lies 2.22 Å beyond the sheet's outer plane of atoms, bridging two atoms, with 2 S at 2.75 and 2.82 Å. Of the host's atoms, these have drawn apart: Ga–S from 2.33 to 3.32 Å. The sheet bends by 0.2 Å across the cell.", "Bader_charges_e": ["Ga +0.67", "In +0.63"], "one_electron_levels_in_the_gap_eV": {"HSE06": ["0.02: filled, 65% on S, 34% on Ga", "0.13: filled, 63% on S, 36% on Ga", "0.34: filled, 54% on S, 25% on Ga, 21% on In", "1.42: filled, 59% on Ga, 36% on S, 5% on In"], "r²SCAN+rVV10 with spin–orbit coupling": ["0.03 (×2): filled", "0.12 (×2): filled", "0.36 (×2): filled", "1.34 (×2): filled"]}, "charge_correction_eV": 0.73, "nearest_atoms": ["Ga -0.56 -1.29 1.33", "In 0.56 1.29 4.64", "Ga -0.88 -0.49 -1.00", "S 0.95 -0.93 3.06", "S -2.70 -1.60 2.35", "S -0.97 1.74 2.30", "Ga 0.54 -3.55 1.07", "S 2.67 1.82 2.32", "Ga 2.53 -0.38 1.50", "Ga -2.81 -3.65 1.27", "Ga -4.45 -0.46 1.31"]}], "run_times": ["r²SCAN+rVV10 single point in our DFT code (48 atoms): 14 s on 4 vCPUs (AMD EPYC).", "r²SCAN+rVV10 rough relaxations of the search, up to eight in turn, in our DFT code, 16 runs (49 atoms): 114 to 19,529 s each on 4 vCPUs (AMD EPYC, Intel Xeon).", "relaxations with a learned potential, and not DFT (49 atoms): 10 s on one shared H100.", "relaxations with the learned potential PET-MAD, and not DFT (49 atoms): 111 s on 16 vCPUs (AMD EPYC).", "r²SCAN+rVV10 single point in our DFT code, 5 runs (144 to 145 atoms): 38 to 166 s each on 16 vCPUs (AMD EPYC, AMD EPYC 9755, Intel Xeon 6975P-C, Intel Xeon Platinum 8488C).", "r²SCAN+rVV10 relaxation in our DFT code, 11 runs (145 atoms): 80 to 1,916 s each on 16 vCPUs (AMD EPYC, AMD EPYC 9755, Intel Xeon).", "HSE06 single point in our DFT code (144 atoms): 14 s on one H200.", "HSE06 relaxation in our DFT code, 9 runs (145 atoms): 12 to 28 s each on one H100.", "HSE06 search for a lower electronic state in our DFT code, 5 runs (145 atoms): 32 to 43 s each on one H100.", "r²SCAN+rVV10 search for a lower electronic state in our DFT code, 4 runs (145 atoms): 206 to 345 s each on 16 vCPUs (AMD EPYC 9755).", "screened hybrid single point in our DFT code (144 atoms): 35 s on one H200.", "screened hybrid single point with a search for a lower electronic state in our DFT code, 3 runs (145 atoms): 40 to 104 s each on one H100.", "rev-vdW-DF2 single point in our DFT code (144 atoms): 43 s on 16 vCPUs (AMD EPYC).", "rev-vdW-DF2 relaxation with a search for a lower electronic state in our DFT code, 3 runs (145 atoms): 96 to 259 s each on 16 vCPUs (AMD EPYC 9755, Intel Xeon 6975P-C).", "r²SCAN+rVV10 spin–orbit single point in our DFT code (144 atoms): 12 s on one H200.", "r²SCAN+rVV10 spin–orbit single point with a search for a lower electronic state in our DFT code, 3 runs (145 atoms): 14 to 33 s each on one H100."]}